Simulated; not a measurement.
{"formula": "CsAg2F6", "space_group": "R-3", "property": "spin–orbit splittings at the band edges", "method": {"name": "r²SCAN with spin–orbit coupling", "program": "dft", "known_error": "In our tests on 11 semiconductors with no atom heavier than tellurium, r²SCAN's split-off energies were typically 5% under the measured ones (in Carrier and Wei, arXiv:cond-mat/0403409), while its gaps are usually too narrow, and its spin splittings have had only one test against measurement (Sakano et al., arXiv:1205.3005)."}, "notes": ["The bands, and so the gap, were made self-consistent with spin–orbit coupling, with no atom moved.", "The crystal has an inversion, which with time reversal keeps every level twofold, so no band's spins are split.", "Coordinates of k are in the reciprocal axes of the conventional cell.", "The remaining notes are on the crystal's structure and ground state.", "In our tests on oxides and fluorides of Cu or Ag that is beyond divalent, the gap in r²SCAN was typically 45 to 65% narrower than HSE06's, which may itself be too wide."], "values": {"r²SCAN_gap_without_the_coupling_eV": 0.69, "r²SCAN_gap_with_the_coupling_eV": 0.65, "valence_top_at": "zone-boundary point k = (0, 0, 1.5)", "conduction_bottom_at": "near k = (0.5, −0.25, 1.06)", "valence_spin_splitting_meV": 0, "valence_spin_splitting_coefficient_α_eV_Å": 0, "conduction_spin_splitting_meV": 0, "conduction_spin_splitting_coefficient_α_eV_Å": 0}, "structure": {"cell": {"a": 7.828, "c": 18.286}, "sites": [["Cs", "6c", 0, 0, 0.3644], ["Ag", "3a", 0, 0, 0], ["Ag", "9d", 0.5, 0, 0.5], ["F", "18f", 0.0085, 0.224, 0.9224], ["F", "18f", 0.0706, 0.8083, 0.225]], "relaxed_in": "r²SCAN", "starting_structure": "a guess, made by putting other elements into another crystal's structure, and relaxing or resizing it with learned potentials"}, "ground_state": {"method": "r²SCAN", "program": "dft", "energy_above_hull_meV_per_atom": 9, "magnetic_order": "none"}, "notes_on_the_results": {"notes": ["Without the coupling, neither edge is a threefold level that lies clear of the other bands, so no split-off energy is given."]}, "run_times": {"this_property": ["r²SCAN+SOC single point with band energies (18 atoms, 4×4×4 k-mesh, with a search for the band edges over many further k-points): 18 s on 16 vCPUs (Intel Xeon)."]}}